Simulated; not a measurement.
{"formula": "Na2AuF8", "space_group": "C2/m", "property": "relaxed structure and formation energy", "method": {"name": "r²SCAN", "program": "our DFT code", "known_error": "On oxides and halides in our tests, it missed measured formation enthalpies by 0.07 eV per atom and volumes by 1% on average. Its competing phases and elements may have used any of our builds. Put on one zero, their energies agreed within 0.13 meV per atom in nine of ten, but about one magnetic run in fifty ended in another state."}, "notes": ["A learned potential took the relaxation's first steps, and DFT finished it. No distortion of lower symmetry was looked for, except any that an order of spins or orbitals brings, so the crystal may be unstable against one.", "The values with spin–orbit coupling rest on a further run, with no atom moved and the spins started along c. All the others leave it out. In our tests on six compounds, our DFT code and VASP differed by 0.01 eV per atom on average in the coupling's effect on the formation energy.", "The hull is built from a list of measured and predicted phases of these elements, in the same method. Most of those were relaxed by a learned potential and then loosely by DFT, which in a few left the potential's cell as it was.", "In our tests the cohesive energies of 22 transition metals missed by 0.4 eV per atom on average, and a compound carries its elements' errors in proportion.", "A label such as F1 counts that element's sites, in the structure's order.", "The formation energy is relative to bcc Na, fcc Au and F₂ molecules.", "Our list of phases has no other structure of this formula, so none was compared.", "Where the moments lie on non-metals, the gap in r²SCAN can be far narrower than a hybrid functional's.", "r²SCAN can choose the wrong magnetic order, or give one to a crystal that really has none."], "caution": "Some of these results are doubtful; see the notes after them.", "values": {"formation_energy_eV_per_atom": -1.691, "energy_above_hull_meV_per_atom": 35, "cohesive_energy_eV_per_atom": 2.84, "band_gap_eV": 1.85, "gap_is_direct": true, "least_direct_gap_eV": 1.85, "density_g_per_cm3": 4.27, "volume_Å3_per_atom": 13.95, "magnetic_order": "ferromagnetic", "kind_of_order_is_decided_in_this_method": false, "net_moment_μB_per_formula_unit": 1.0, "formation_energy_with_spin_orbit_eV_per_atom": -1.716, "band_gap_with_spin_orbit_eV": 1.91, "dimensions_of_bonding": 3, "is_polar": false, "nearest_neighbours_Å": {"Au–F": 1.9, "F–F": 2.0, "Na–F": 2.25}, "neighbours": {"Na": "8 F at 2.25 to 2.63 Å", "Au": "6 F (2 at 1.90 and 4 at 1.91 Å) [AuF₆ octahedron]", "F1": "1 Au at 1.90 Å and 1 Na at 2.30 Å", "F2": "1 F at 2.00 Å and 3 Na (1 at 2.25, 1 at 2.28 and 1 at 2.63 Å)", "F3": "1 Au at 1.91 Å and 2 Na at 2.37 and 2.56 Å"}, "shortest_distances_of_other_pairs_Å": {"Na–Na": 3.45, "Na–Au": 3.57}, "lowest_mixture_of_other_formulas": [{"formula": "NaAuF6", "space_group": "R-3", "share_of_atoms": 0.727, "formation_energy_eV_per_atom": -1.629, "structure_is_by_analogy": true}, {"formula": "NaF", "space_group": "Fm-3m", "share_of_atoms": 0.182, "formation_energy_eV_per_atom": -2.951, "structure_is_from": "the Materials Project"}, {"formula": "F2", "space_group": "C2/c", "share_of_atoms": 0.091, "formation_energy_eV_per_atom": -0.048, "structure_is_from": "the Materials Project"}], "energy_above_that_mixture_meV_per_atom": 35}, "structure": {"cell": {"a": 9.759, "b": 7.322, "c": 4.65, "beta": 112.52}, "sites": [["Na", "4i", 0.3377, 0, 0.672], ["Au", "2a", 0, 0, 0], ["F", "4i", 0.1235, 0, 0.7681], ["F", "4i", 0.4245, 0, 0.2823], ["F", "8j", 0.1299, 0.1804, 0.2614]], "relaxed_in": "r²SCAN", "before_relaxation": {"source": "a calculated one from the Alexandria database", "space_group": "C2/m", "cell": {"a": 9.944, "b": 7.515, "c": 4.784, "beta": 111.97}, "sites": [["Na", "4i", 0.3385, 0, 0.6695], ["Au", "2a", 0, 0, 0], ["F", "4i", 0.124, 0, 0.7684], ["F", "4i", 0.4256, 0, 0.2854], ["F", "8j", 0.1293, 0.179, 0.2591]]}}, "notes_on_the_results": {"notes": ["The lowest orders that were compared lie within 1 meV per magnetic atom of each other, so in this method the crystal would order only below about 10 K, if at all, unless other pairs of spins couple more strongly.", "Through its 8 F, Na shares edges with 4 Na and 1 Au, and corners with 2 Na and 3 Au. Through its 6 F, Au shares edges with 2 Na, and corners with 6 Na.", "The magnetic order is undecided, since the lowest states are too close to rank with confidence.", "The band gap is direct, at Γ. Both edges of the gap belong to the minority spin. The conduction bands are as low at the zone-boundary point k = (1, 0, −0.5), to within 0.01 eV. Here k is in the reciprocal axes of the conventional cell."]}, "run_times": {"relaxation_and_ground_state": ["The learned potential PET-MAD, first guess at the structure, which DFT may not use (11 atoms): 10 s on 4 vCPUs (AMD EPYC).", "Our DFT code, r²SCAN single point, 9 runs: from 6 s (11 atoms, 36 k-points, light settings) to 25 s (22 atoms, 30 k-points, spin-polarised, light settings) on 4 vCPUs (Intel Xeon), summing to 2.1 min.", "Our DFT code, r²SCAN single point, 4 runs (spin-polarised): from 4 s (22 atoms, 24 k-points, light settings) to 42 s (22 atoms, 128 k-points) on 16 vCPUs, summing to 65 s.", "Our DFT code, r²SCAN relaxation (11 atoms, 75 k-points, spin-polarised, 7 steps): 12 s on 16 vCPUs (Intel Xeon).", "Our DFT code, r²SCAN single point, 4 runs (spin-polarised, light settings): from 33 s (22 atoms, 18 k-points) to 40 s (22 atoms, 30 k-points) on 4 vCPUs (Intel Xeon), summing to 2.5 min.", "Our DFT code, r²SCAN single point, 2 runs (22 atoms, 24 k-points, spin-polarised, light settings): 20 to 39 s each on 16 vCPUs (Intel Xeon).", "Our DFT code, r²SCAN single point with band energies, 2 runs (11 atoms, 256 k-points, spin-polarised): 7 s (bands at 111 k-points) and 9 s (bands at 10 k-points) on 16 vCPUs.", "Our DFT code, r²SCAN single point with band energies (11 atoms, 36 k-points, bands at 11 k-points, spin-polarised): 9 s on 4 vCPUs (Intel Xeon).", "Our DFT code, r²SCAN+SOC single point with band energies (11 atoms, 36 k-points, bands at 11 k-points): 5 s on 16 vCPUs (AMD EPYC).", "Together these used 61 vCPU-minutes."]}}